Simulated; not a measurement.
{"property": "XPS core-level shifts at a defect", "host": "α-Al₂O₃", "formula": "Al2O3", "space_group": "R-3c", "defect": "an interstitial Al", "symbol": "Al_i(+1)", "charge": 1, "series": ["Core-level shifts of the host's atoms around native defects in α-Al₂O₃"], "method": "Every value is calculated by DFT, and not measured, in the plane-wave PAW program VASP 6.6.1. The cell has 190 sites, on a lattice from r²SCAN in our DFT code, with one mean-value k-point, a cutoff of 410 eV and the PAW files Al_GW and O. The start is the lowest state of this charge in an earlier search of many sites, shapes and spins, in r²SCAN and HSE06. Its relaxation is in the meta-GGA r²SCAN, as a closed shell. That state's bonds, charges and core levels are used to choose at most three atoms, within 5.5 Å of the defect. On that structure, r²SCAN, the screened hybrid HSE06 and the GGA PBEsol give each one's binding energy as the difference of two total energies (ΔSCF), without and with a whole core hole. Its electron leaves the cell, the valence electrons relax, and the atoms and the other core electrons are held. The hole has no spin, and there is no spin–orbit coupling. Such an energy holds a constant of the PAW file, so only its shift is given, from a reference in the same supercell. Our own code aligns each cell with the perfect one by its far atoms' core levels, and takes out the potential of a charged defect's images, as Kumagai and Oba's point charges (Phys. Rev. B 89, 195205) in the crystal's calculated static permittivity. Bader charges are from critic2, with the smooth valence density summed in the whole density's basins, so they can differ from all-electron ones. The warm-ups start from neutral atoms' density, which in a charged cell draws a harmless warning from VASP's mixer (BRMIX).", "definitions": "A positive shift is to a higher binding energy. It's that between two peaks of one sample, with one Fermi level, in the limit of few defects. A defect that moves the Fermi level also moves all the peaks together, which isn't counted. A charged defect's own potential is counted, with no screening by free carriers or by a nearby defect of the other sign. The initial-state part is from the Kohn–Sham core level in the ground state, and the screening part is the rest, which is negative where the electrons screen the hole better than at the reference. The final state is the one that an SCF with a closed shell reached, and there are no satellites, widths or intensities. Few atoms lie beside a dilute defect, so a shift doesn't show that its peak could be seen. A small v is a vacancy.", "lab_check": "This method missed its lab check, whose mark was a mean miss of 25%. On 36 shifts of a host's atom with one or two known bonds changed, r²SCAN's mean miss was 0.63 eV, or 56% of the measured shifts' mean size (59% in HSE06 and 52% in PBEsol). Of the 34 that were measured at 0.3 eV or more, it gave 33 the right sign and 1 almost no shift, but it gave the smaller shift of Si–H in silicon the wrong sign. All are lines of O, C, Si, Ge or As, so no metal's line was checked, and none was measured at a lone defect in a bulk crystal. They are of the same bond at a surface, at an interface or in a film, where its strain, screening and charge differ. Our shift was too large in 13 of the 14 where our defect was charged (mostly O–H), and too small in 15 of the 22 where it was neutral. On 6 shifts between two forms of a guest, mostly in heavily doped or implanted samples, r²SCAN's mean miss was 2.55 eV (89%), with every sign right. Most of that miss is from two shifts in SiO₂ between forms of opposite charge, which it made about 2.5 times too large.", "known_error": "In our tests in r²SCAN, a cell about twice as large moved 35 shifts at 16 charged defects by a mean 0.02 eV (1.5% of their mean size) and at most 0.08, and 12 shifts at 6 neutral ones by a mean 0.04 eV (6%) and at most 0.15, at a deep defect in silicon. A cutoff of 600 eV with harder PAW files for the light elements moved 20 shifts by a mean 0.01 eV (0.7%). Like atoms' core levels in the perfect cells differ by up to 0.04 eV, and mostly by under 0.01, so a shift of under 0.1 eV means little. Searching 47 defects again, with three times the random moves, found a state that was over 0.1 eV lower at 5 of their 154 stable charges (3%), all in oxides.", "notes": ["In our tests on a few gas molecules, the frozen core of this PAW file for Al put two Al 2p shifts a mean 0.15 eV (12%) off all-electron ΔSCF's in PySCF."], "lines": [{"line": "Al 2p", "atom": "Al1", "which": "part of the defect itself, on no site of Al's own or sharing one", "neighbours_in_r²SCAN": "6 O at 1.94 to 2.16 Å and 2 Al at 2.18 to 2.40 Å", "against": "the line of Al in the perfect crystal", "shift_eV": {"r²SCAN": -1.4, "HSE06": -1.33, "PBEsol": -1.2}, "agreement_between_methods": "The three methods agree on the sign. They span 0.20 eV, or 15% of their mean size.", "parts_in_r²SCAN_eV": {"initial_state": -0.78, "screening": -0.62}, "alignment_and_images_included_in_r²SCAN_eV": 0.43, "reference_sites_in_r²SCAN": [{"neighbours": "6 O at 1.86 to 1.97 Å", "Bader_charge_e": 2.51}]}, {"line": "O 1s", "atom": "O2", "which": "of the O at and around the defect, the one with the largest initial-state shift, which is on or near a site of its own, 1.9 Å from the nearest part of the defect", "neighbours_in_r²SCAN": "5 Al at 1.93 to 2.20 Å", "against": "the line of O in the perfect crystal", "shift_eV": {"r²SCAN": 0.85, "HSE06": 0.84, "PBEsol": 0.81}, "agreement_between_methods": "The three methods agree on the sign. They span 0.04 eV, or 5% of their mean size.", "parts_in_r²SCAN_eV": {"initial_state": 1.12, "screening": -0.27}, "alignment_and_images_included_in_r²SCAN_eV": 0.42, "reference_sites_in_r²SCAN": [{"neighbours": "4 Al at 1.86 to 1.97 Å", "Bader_charge_e": -1.67}]}, {"line": "Al 2p", "atom": "Al8", "which": "of the Al at and around the defect, the one with the largest initial-state shift, which is bonded to the defect's own Al", "neighbours_in_r²SCAN": "3 O at 1.79 to 1.80 Å and 1 Al at 2.18 Å", "against": "the line of Al in the perfect crystal", "shift_eV": {"r²SCAN": -2.53, "HSE06": -2.45, "PBEsol": -2.22}, "agreement_between_methods": "The three methods agree on the sign. They span 0.31 eV, or 13% of their mean size.", "parts_in_r²SCAN_eV": {"initial_state": -2.02, "screening": -0.51}, "alignment_and_images_included_in_r²SCAN_eV": 0.42, "reference_sites_in_r²SCAN": [{"neighbours": "6 O at 1.86 to 1.97 Å", "Bader_charge_e": 2.51}]}], "structure_in_r²SCAN": {"shape": "One Al lies between the sites, with 6 O at 1.94 to 2.16 Å and 2 Al at 2.18 to 2.40 Å. Of the host's other atoms, these have drawn apart: Al–O from 1.86 to 2.46 Å, Al–O from 1.86 to 2.45 Å and Al–O from 1.86 to 2.45 Å.", "largest_force_eV_per_Å": 0.02, "triplet_above_the_closed_shell_at_this_structure_and_k_point_eV": 2.88, "nearest_and_most_shifted_atoms": {"columns": "atom, x, y and z (Å from the defect's middle), and initial-state shift (eV; Al 2p and O 1s) from its own site in the perfect crystal, or for one of the defect's own atoms from its reference", "rows": ["Al1 0.000 0.000 0.000 -0.78", "O2 0.709 1.338 -1.207 +1.12", "O3 -1.513 -0.061 -1.208 +1.12", "O4 0.809 -1.285 -1.207 +1.12", "O5 -1.103 1.680 0.777 -0.45", "O6 2.013 0.111 0.779 -0.46", "O7 -0.906 -1.803 0.780 -0.46", "Al8 0.002 -0.006 2.178 -2.02", "Al9 0.001 -0.004 -2.400 +0.66", "Al10 0.007 2.851 0.029 +0.24", "Al11 -2.472 -1.426 0.030 +0.23", "Al12 2.469 -1.434 0.030 +0.23", "Al13 -2.431 1.497 -0.468 +0.20", "Al14 2.517 1.353 -0.467 +0.20", "Al15 -0.082 -2.859 -0.467 +0.20", "O16 1.659 2.623 0.856 +0.36", "O17 -0.714 1.277 -3.511 +0.69", "O18 1.468 -0.024 -3.510 +0.69", "O19 -0.750 -1.264 -3.511 +0.69"]}, "primitive_cell_Å": ["-4.7596 0.0000 0.0000", "2.3798 -4.1219 0.0000", "-2.3798 1.3740 4.3321"], "supercell_matrix": [[-2, -3, -1], [0, 2, -1], [3, 0, -1]], "nearest_image_Å": 12.7}, "run_times": ["r²SCAN relaxation in VASP, with core levels and a triplet's single point (191 atoms): 896 s on 16 vCPUs (AMD EPYC).", "r²SCAN relaxation of the perfect cell in VASP, with core levels and Bader charges (190 atoms): 284 s on 16 vCPUs (AMD EPYC).", "r²SCAN single point in VASP, and its Bader charges in critic2, 2 runs (190 to 191 atoms): 222 to 226 s each on 16 vCPUs (AMD EPYC, Intel Xeon).", "r²SCAN single points without a core hole and with each, in VASP, from a semilocal warm-up, 3 runs (190 to 191 atoms): 305 to 1,236 s each on 16 vCPUs (AMD EPYC, Intel Xeon).", "HSE06 single point without a core hole, in VASP, from a semilocal warm-up, 2 runs (190 to 191 atoms): 979 to 1,125 s each on 16 vCPUs (AMD EPYC, Intel Xeon).", "HSE06 single point with a core hole, in VASP, from a semilocal warm-up, 5 runs (190 to 191 atoms): 995 to 1,294 s each on 16 vCPUs (AMD EPYC, Intel Xeon).", "PBEsol single points without a core hole and with each, in VASP, from a semilocal warm-up, 3 runs (190 to 191 atoms): 177 to 414 s each on 16 vCPUs (AMD EPYC).", "PBEsol single point without a core hole, in VASP, from a semilocal warm-up (190 atoms): 63 s on 16 vCPUs (Intel Xeon)."]}